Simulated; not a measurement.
{"formula": "Li2CuHgF8", "space_group": "C2/m", "property": "effective masses", "method": {"name": "r²SCAN without spin–orbit coupling or phonons, as the bare bands' conductivity masses, averaged over each edge's carriers at 300 K", "program": "The DFT code and BoltzTraP2 26.3.1"}, "notes": ["A carrier's mass is the harmonic mean over directions.", "The distance to the next band is the least at one k-point, among the states within 0.1 eV of the edge.", "The masses are averaged over magnetic domains.", "Spin–orbit coupling on its heavy atoms can change the masses markedly.", "The moments are held in their order, which a real crystal may have lost at 300 K. Another order, even of nearly the same energy, can halve or double a heavy mass.", "Values are capped at 50 mₑ. A heavier mass is only rough, and the interpolation's noise can make it far too light.", "The remaining notes are on the crystal's structure and ground state.", "r²SCAN can choose the wrong magnetic order, or give one to a crystal that really has none."], "caution": "Some of these results are doubtful; see the notes after them.", "values": {"electron_mass_mₑ": 10, "electron_masses_by_direction_mₑ": {"along b": 6.7, "at 10° from [101]": 7.4, "at 12° from [10−1]": "over 50"}, "electron_density_of_states_mass_mₑ": 14, "effective_density_of_conduction_states_at_300_K_per_cm3": 1.3e+21, "distance_to_the_next_conduction_band_of_its_spin_eV": 0.04, "hole_mass_mₑ": 2.2, "hole_masses_by_direction_mₑ": {"along b": 0.84, "along c": 8.2, "normal to the bc plane": 30}, "hole_density_of_states_mass_mₑ": 4.9, "effective_density_of_valence_states_at_300_K_per_cm3": 2.7e+20, "distance_to_the_next_valence_band_of_its_spin_eV": 0.35}, "structure": {"cell": {"a": 6.586, "b": 6.391, "c": 6.734, "beta": 96.4}, "sites": [["Li", "4i", 0.4976, 0, 0.2369], ["Cu", "2a", 0, 0, 0], ["Hg", "2c", 0, 0, 0.5], ["F", "4g", 0, 0.2795, 0], ["F", "4h", 0, 0.3191, 0.5], ["F", "4i", 0.1995, 0, 0.2022], ["F", "4i", 0.2079, 0, 0.7533]], "relaxed_in": "r²SCAN", "starting_structure": "a calculated one from the Alexandria database"}, "ground_state": {"method": "r²SCAN", "program": "dft", "energy_above_hull_meV_per_atom": 53, "magnetic_order": "antiferromagnetic"}, "notes_on_the_results": {"notes": ["Electrons: 6.74 mₑ along b, 7.42 at 10° from [101] and 71 at 12° from [10−1], with a harmonic mean of 10.1. Their density-of-states mass, with all bands and valleys, is 13.9 mₑ. At the edge's own wavevector, the next band of its spin lies 0.26 eV higher. Among the states within 0.1 eV of the edge, that vertical distance falls to about 0.04 eV.", "The gap of these bands, 0.76 eV, is well under HSE06's, 2.16, so their edges may be other states than the real ones, or have other shapes.", "The magnetic cell is twice as large as the crystal's primitive cell. That folds the bands, so the next band can be the same one, brought from another wavevector.", "The remaining notes are on the crystal's structure and ground state.", "At its size, the gap in r²SCAN is typically 20 to 40% too narrow, by our tests, and can be under half the real one."], "on_the_method": {"known_error": "We have no test on magnets or on bands as narrow as its electrons', whose masses depend strongly on the functional, and whose real carriers often hop as small polarons."}}, "run_times": {"this_property": ["r²SCAN single point with band energies, 6 runs (24 atoms, 144 k-points, spin-polarised): from 27 s (bands at 1 k-point) to 2.0 min (bands at 320 k-points) on 16 vCPUs (Intel Xeon), summing to 7.2 min.", "BoltzTraP2, band interpolation and Boltzmann transport (24 atoms, 10 bands, 632 irreducible k-points): 12 s on 4 vCPUs (AMD EPYC).", "Together these used 1.9 vCPU-hours."]}}